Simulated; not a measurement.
{"formula": "TiS2Cl2", "space_group": "C2/m", "property": "band gap", "method": {"name": "HSE06, without phonons or spin–orbit coupling, but for the values that name the coupling", "program": "dft", "known_error": "We have no test on such crystals, and in our tests on other compounds of early transition metals HSE06 was usually wider than the measured gap, mostly an edge of absorption, by 0.4 to 1.0 eV."}, "notes": ["HSE06's band edges were sought on its k-mesh, at points where the ground state's bands lie at or near their edges, and where its own levels pointed to a narrower gap. So a place that symmetry doesn't fix is usually taken from those bands, and is only rough.", "Coordinates of k are in the reciprocal axes of the conventional cell."], "values": {"band_gap_eV": 1.94, "gap_type": "indirect, but nearly direct", "valence_top_at": "near k = (0.46, 0, −0.51)", "conduction_bottom_at": "near k = (0.17, 0, −0.21)", "least_direct_gap_eV": 1.97, "least_direct_gap_at": "near k = (0.5, 0, −0.57)", "band_gap_with_spin_orbit_eV": 1.94}, "structure": {"cell": {"a": 6.213, "b": 11.277, "c": 6.584, "beta": 113.09}, "sites": [["Ti", "4g", 0, 0.1434, 0], ["S", "4i", 0.1448, 0, 0.3176], ["S", "4i", 0.324, 0, 0.1199], ["Cl", "8j", 0.2718, 0.2874, 0.2338]], "relaxed_in": "r²SCAN+rVV10", "starting_structure": "a calculated one from the Alexandria database"}, "ground_state": {"method": "r²SCAN+rVV10", "program": "dft", "energy_above_hull_meV_per_atom": 9, "band_gap_eV": 1.07, "magnetic_order": "none"}, "notes_on_the_results": {"notes": ["Spin–orbit coupling doesn't change the gap in r²SCAN on this structure, and so is taken not to change HSE06's."]}, "run_times": {"this_property": ["HSE06 single point with band energies (10 atoms, 80 k-points, bands at 8 k-points): 27 s on 16 vCPUs (Intel Xeon).", "r²SCAN single point, 2 runs (10 atoms): 10 s (48 k-points) and 20 s (192 k-points) on 4 vCPUs (Intel Xeon).", "r²SCAN single point with band energies (10 atoms, 48 k-points, bands at 120 k-points): 8 s on 16 vCPUs (Intel Xeon).", "r²SCAN single point with band energies, 2 runs (10 atoms, 48 k-points): 12 s (bands at 17 k-points) and 23 s (bands at 58 k-points) on 4 vCPUs (Intel Xeon).", "r²SCAN+SOC single point with band energies (10 atoms, 48 k-points, with a search for the band edges over many further k-points): 7 s on 16 vCPUs (Intel Xeon).", "Together these used 16 vCPU-minutes.", "Of these, the runs added for a study of the band edges with spin–orbit coupling (methods run: r²SCAN, r²SCAN+SOC) used 8.3 vCPU-minutes.", "A calculation may also rest on runs that weren't added for it."]}}